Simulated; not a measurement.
{"formula": "Y12Ni6Pb", "space_group": "Im-3", "property": "Bader charges", "method": {"name": "r²SCAN, with Bader's analysis of the density", "program": "our DFT code", "known_error": "In our tests on over 100 crystals, our DFT code's and VASP's mean charges of an element differed by 0.01 e in the median, and by about 0.3 e at most, in perchlorates, where our DFT code's match a calculation with all the electrons."}, "notes": ["A Bader charge is not an oxidation state: in a salt it's usually smaller, and in an alloy it also counts how the atoms share the space.", "Our own script averages the atoms' charges, and gives any maximum of the density on a bond between two like atoms of a non-metal or metalloid to those atoms.", "Electrons between the atoms, as in an electride, count as an atom's unless the density has a maximum there.", "The values leave out spin–orbit coupling."], "caution": "The crystal's structure or ground state is in some doubt; see the notes after the results.", "values": {"mean_charges_e": {"Y": 1.25, "Ni": -1.89, "Pb": -2.35}, "mean_basin_volumes_Å3": {"Y": 20.3, "Ni": 26.3, "Pb": 48.5}, "electrons_outside_the_atoms_per_formula_unit": 1.36}, "structure": {"cell": {"a": 9.753}, "sites": [["Y", "24g", 0, 0.1895, 0.3053], ["Ni", "12e", 0.1199, 0, 0.5], ["Pb", "2a", 0, 0, 0]], "relaxed_in": "r²SCAN", "starting_structure": "a calculated one from the Materials Project"}, "ground_state": {"method": "r²SCAN", "program": "our DFT code", "energy_above_hull_meV_per_atom": 0, "magnetic_order": "ferromagnetic", "kind_of_order_is_decided_in_this_method": false}, "notes_on_the_results": {"notes": ["The density has maxima away from the nuclei, whose 1.36 electrons per formula unit belong to no atom.", "The basins leave out 3% of the cell, where the density is under 0.001 electrons per bohr³ or belongs to no atom.", "The remaining notes are on the crystal's structure and ground state.", "The magnetic order is undecided, since a rougher run with opposed spins, which are slight within the atomic spheres, ended near or below parallel spins and wasn't followed up. DFT often gives a metal weak moments that the real one lacks, so this one's may not be real."]}, "run_times": {"this_property": ["Our DFT code, r²SCAN single point with Bader charges (19 atoms, 6×6×6 k-mesh, spin-polarised): 50 s on 16 vCPUs (AMD EPYC)."]}}